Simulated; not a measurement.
{"molecule": "Ti(MeCp)Br3", "what": "How tribromo(methylcyclopentadienyl)titanium ionises, takes up an electron and breaks into ions, in the gas", "formula": "C6H7Br3Ti", "ligands": {"MeCp": "methylcyclopentadienyl"}, "about": "Each species is calculated as one molecule in vacuum, in its lowest form found. Molecules are chosen to fill series, and some have never been made.", "series": ["The ions of TiBr3X, in the gas", "The ions of Ti(MeCp)X3, in the gas", "Ions by the loss of X from TiBr3X, in the gas", "Ions by the loss of MeCp from Ti(MeCp)X3, in the gas", "Ions by the loss of Br from TiBr3X, in the gas", "Ions by the loss of X from Ti(MeCp)X3, in the gas"], "method": {"program": "PySCF 2.15.1, with density fitting. Our own code converges most of its orbitals, by direct minimisation, moves the atoms, and does some of its sums in a faster order.", "structures": "Relaxed in ωB97X-D3(BJ) and def2-TZVP (def2-SVP on C and H past 12 atoms), with core potentials beyond Kr, and with diffuse s and p functions for an anion. Differences of its forces gave the harmonic vibrations. Hirshfeld's charges and spins rest on spherical, spin-restricted Hartree–Fock atoms in their ground configurations, with fractional fillings.", "search": "A neutral's shapes, conformers and spins were searched with the learned potential OrbMol-v2, and then with DFT. Each ion was relaxed in its likely spins, first in def2-SVP, from the neutral's structure, from forms that the potential proposed and, with up to 8 atoms, from stretched and bent ones. It's the lowest form that any start reached, even if its bonds changed. Other isomers weren't searched for, and may lie lower.", "energies": "Differences of single points on those structures, with all electrons and scalar relativity (X2C), in x2c-TZVPPall with diffuse s, p and d functions (on H, x2c-TZVPall with a diffuse s). Each electronic state is the lowest found in ωB97X-D3(BJ), and the other methods start from it. Open shells are unrestricted, and so is a singlet where that was found to lower it. The main method is ωB97M-V, whose VV10 term is added after convergence, and B2GP-PLYP is a double hybrid. Each species has the spin that is lowest in ωB97M-V, unless all three other functionals put another lower. PBE0, and r²SCAN more so, tend to spread a hole or an extra electron too widely, which makes such ions too stable. An anion counts only if it holds its electron, in ωB97M-V and at its own structure, since the energy of one that doesn't depends on the basis.", "shared_terms": "Every method's value includes the same spin–orbit shift, from two-component X2C with Boettger's screening, in a split-valence basis, with 30% exact and 70% non-collinear Slater exchange, whose spin part is scaled where a transition metal's spin would otherwise change. In tests that scaling itself lowered a state by up to 0.14 eV (2% of an ionisation energy), and which states had it isn't recorded. The shift can also miss much of a degenerate level's lowering, which matters most in small radicals of heavy metals. Adiabatic values and thresholds are for 0 K, with the same unscaled zero-point energies. Vertical ones have none. An affinity is positive where the anion lies below the neutral.", "neutrals_whose_search_was_refined_in_PBE0-D3(BJ)_in_dft": ["Ti(MeCp)Br3", "TiBr3", "MeCp", "Ti(MeCp)Br2"]}, "checks_against_measurements": ["On 24 measured vertical ionisation energies of transition metals' compounds (d⁰ and d¹⁰ halides and oxides, metallocenes and two carbonyls), ωB97M-V is off by a mean of 0.22 eV (2.3%), which passes the limit of 5% that was set beforehand, as do its trends. It had no case like this one, so this counts as unchecked.", "On 23 measured adiabatic ionisation energies of transition metals' compounds (small oxides, carbonyls, Cp compounds and three monofluorides), ωB97M-V is off by a mean of 0.22 eV (2.9%), which passes the limit of 5% that was set beforehand, as do its trends. It had no case like this one, so this counts as unchecked.", "On 36 measured adiabatic electron affinities of transition metals' compounds (mostly oxides and carbonyls, with only two halides), ωB97M-V is off by a mean of 0.20 eV (9.8%), which passes the limit of 12% that was set beforehand, as do its trends. It had no case like this one, so this counts as unchecked.", "On 14 measured vertical detachment energies (two thirds of them of metal halides' closed-shell anions), ωB97M-V is off by a mean of 0.13 eV (2.7%), but that is too few to judge. It gave no value for 1 more. Its mean signed error is -2.0%, and its largest is 0.22 eV. Its differences between related molecules are 17% off, and 5 of the 5 that are clearly not zero have the right sign. The other methods' mean errors are PBE0-D3(BJ) 11.1% on 14, r²SCAN-D4 15.0% on 14, B2GP-PLYP-D3(BJ) 5.4% on 14, CCSD(T) 1.2% on 14.", "On 16 measured thresholds of dissociative ionisation (of halomethanes, three hydrides and three carbonyls), ωB97M-V is off by a mean of 0.25 eV (2.1%), which passes the limit of 3% that was set beforehand, as do its trends. It had no case like this one, so this counts as unchecked.", "Vertical affinities and the other thresholds have no check of their own."], "check_of_the_search": "120 of these molecules, of up to 25 atoms, were drawn at random and calculated again from other starts, with twice the search. Of 63 main-group ones, 59 kept their ionisation energies and adiabatic affinity within 0.05 eV (about 0.5% of an ionisation energy), and in 1 a value changed by over 0.2 eV or only one search found the ion. Of 57 with a transition metal, 54 kept their ionisation energies and adiabatic affinity within 0.05 eV (about 0.5% of an ionisation energy), and in none a value changed by over 0.2 eV or only one search found the ion.", "check_in_a_second_code": "Psi4 1.11 repeated ωB97M-V's single points for 56 small molecules drawn at random, from its own first guess and with no search for the electronic state. Of 99 adiabatic ionisation energies and affinities, 88 agree within 0.02 eV (about 0.2% of an ionisation energy, or 1% of an affinity), and 9 differ by over 0.1 eV. In 8 of those Psi4's total energies are the higher, as they would be if it stopped in a higher state. The median difference is 0.3 meV. ", "doubts": ["For 53 smaller compounds of Ti(IV), ωB97M-V's adiabatic affinities were a median 0.24 eV (14%) above CCSD(T)'s, its covalent bond energies 0.31 eV (8%) below, and its thresholds of attachment 0.37 eV (15%) below. The double hybrid's medians were within about 0.1 eV.", "Some of these results are doubtful; see the notes after them."], "ionisation": {"vertical_ionisation_energy": {"eV": {"ωB97M-V": 9.25, "PBE0-D3(BJ)": 8.93, "r²SCAN-D4": 8.74, "B2GP-PLYP-D3(BJ)": 9.06}, "agreement": "They agree on its sign, and span 0.51 eV (6% of ωB97M-V's).", "of_which_eV": {"spin–orbit": -0.04}}, "adiabatic_ionisation_energy": {"eV": {"ωB97M-V": 8.89, "PBE0-D3(BJ)": 8.68, "r²SCAN-D4": 8.51, "B2GP-PLYP-D3(BJ)": 8.79}, "agreement": "They agree on its sign, and span 0.38 eV (4% of ωB97M-V's).", "of_which_eV": {"zero-point": -0.06, "spin–orbit": -0.01}}, "the_ion's_relaxation_from_the_neutral's_structure_in_ωB97M-V_eV": -0.32, "the_orbital_that_is_emptied_in_ωB97M-V": {"percent_on": {"C 2p": 48, "Br 4p": 41, "Ti 3d": 6}, "rms_radius_Å": 2.5, "without_that_electron_it_is_a": "doublet"}}, "attachment": {"vertical_electron_affinity": {"eV": {"ωB97M-V": 2.09, "PBE0-D3(BJ)": 1.85, "r²SCAN-D4": 1.56, "B2GP-PLYP-D3(BJ)": 1.48}, "agreement": "They agree on its sign, and span 0.61 eV (29% of ωB97M-V's).", "of_which_eV": {"spin–orbit": 0.0}}, "adiabatic_electron_affinity": {"eV": {"ωB97M-V": 2.58, "PBE0-D3(BJ)": 2.29, "r²SCAN-D4": 2.03, "B2GP-PLYP-D3(BJ)": 1.93}, "agreement": "They agree on its sign, and span 0.65 eV (25% of ωB97M-V's).", "of_which_eV": {"zero-point": 0.05, "spin–orbit": 0.0}}, "anion's_vertical_detachment_energy": {"eV": {"ωB97M-V": 2.83, "PBE0-D3(BJ)": 2.53, "r²SCAN-D4": 2.2, "B2GP-PLYP-D3(BJ)": 2.14}, "agreement": "They agree on its sign, and span 0.69 eV (24% of ωB97M-V's).", "of_which_eV": {"spin–orbit": -0.01}}, "the_ion's_relaxation_from_the_neutral's_structure_in_ωB97M-V_eV": -0.43, "the_extra_electron's_orbital_in_the_relaxed_anion_in_ωB97M-V": {"percent_on": {"Ti 3d": 74, "Br 4p": 16, "beyond the free atoms' filled and partly filled shells": 6}, "rms_radius_Å": 1.5, "without_that_electron_it_is_a": "singlet"}}, "breaking": {"a_threshold_is": "The least energy that an electron has to bring, for two parts at rest in their lowest forms. An ion can appear later than that, since no barrier or rate of breaking is calculated, and attachment happens only at the molecule's resonances, which aren't calculated either. A negative threshold means that the step gives out energy. To break a bond into neutrals or an ion pair, an electron usually has to excite the molecule first, which can take several eV more than the energy given. Only the breaks that are listed were calculated, and another, such as one within a ligand or the loss of H2 or HX, may need less.", "breaks": [{"parts": [{"species": "TiBr3", "name": "titanium tribromide", "spins": {"TiBr3": "doublet", "TiBr3⁺": "singlet", "TiBr3⁻": "triplet"}, "in_ωB97M-V_eV": {"adiabatic ionisation energy": 8.94, "adiabatic electron affinity": 2.45}}, {"species": "MeCp", "name": "methylcyclopentadienyl radical", "spins": {"MeCp": "doublet", "MeCp⁺": "triplet", "MeCp⁻": "singlet"}, "in_ωB97M-V_eV": {"adiabatic ionisation energy": 8.0, "adiabatic electron affinity": 1.6}}], "thresholds": [{"bond dissociation energy at 0 K": "Ti(MeCp)Br3 → TiBr3 + MeCp", "eV": {"ωB97M-V": 3.03, "PBE0-D3(BJ)": 3.16, "r²SCAN-D4": 3.23, "B2GP-PLYP-D3(BJ)": 3.71}, "agreement": "They agree on its sign, and span 0.68 eV (22% of ωB97M-V's).", "of_which_eV": {"zero-point": -0.18, "spin–orbit": 0.0}}, {"dissociative ionisation": "e⁻ + Ti(MeCp)Br3 → TiBr3⁺ + MeCp + 2 e⁻", "eV": {"ωB97M-V": 11.97, "PBE0-D3(BJ)": 11.85, "r²SCAN-D4": 11.6, "B2GP-PLYP-D3(BJ)": 12.01}, "agreement": "They agree on its sign, and span 0.41 eV (3% of ωB97M-V's).", "of_which_eV": {"zero-point": -0.17, "spin–orbit": -0.01}, "dissociation_energy_of_Ti(MeCp)Br3⁺_into_these_in_ωB97M-V_eV": 3.08}, {"dissociative ionisation": "e⁻ + Ti(MeCp)Br3 → TiBr3 + MeCp⁺ + 2 e⁻", "eV": {"ωB97M-V": 11.03, "PBE0-D3(BJ)": 11.07, "r²SCAN-D4": 11.07, "B2GP-PLYP-D3(BJ)": 11.59}, "agreement": "They agree on its sign, and span 0.56 eV (5% of ωB97M-V's).", "of_which_eV": {"zero-point": -0.15, "spin–orbit": 0.0}, "dissociation_energy_of_Ti(MeCp)Br3⁺_into_these_in_ωB97M-V_eV": 2.14}, {"dissociative attachment": "e⁻ + Ti(MeCp)Br3 → TiBr3⁻ + MeCp", "eV": {"ωB97M-V": 0.58, "PBE0-D3(BJ)": 0.91, "r²SCAN-D4": 1.19, "B2GP-PLYP-D3(BJ)": 1.52}, "agreement": "They agree on its sign, and span 0.94 eV (162% of ωB97M-V's).", "of_which_eV": {"zero-point": -0.2, "spin–orbit": 0.01}, "dissociation_energy_of_Ti(MeCp)Br3⁻_into_these_in_ωB97M-V_eV": 3.16}, {"dissociative attachment": "e⁻ + Ti(MeCp)Br3 → TiBr3 + MeCp⁻", "eV": {"ωB97M-V": 1.43, "PBE0-D3(BJ)": 1.62, "r²SCAN-D4": 1.72, "B2GP-PLYP-D3(BJ)": 2.05}, "agreement": "They agree on its sign, and span 0.62 eV (43% of ωB97M-V's).", "of_which_eV": {"zero-point": -0.2, "spin–orbit": 0.0}, "dissociation_energy_of_Ti(MeCp)Br3⁻_into_these_in_ωB97M-V_eV": 4.01}, {"ion pair": "e⁻ + Ti(MeCp)Br3 → TiBr3⁻ + MeCp⁺ + e⁻", "eV": {"ωB97M-V": 8.59, "PBE0-D3(BJ)": 8.81, "r²SCAN-D4": 9.04, "B2GP-PLYP-D3(BJ)": 9.4}, "agreement": "They agree on its sign, and span 0.81 eV (9% of ωB97M-V's).", "of_which_eV": {"zero-point": -0.17, "spin–orbit": 0.01}}]}, {"parts": [{"species": "Ti(MeCp)Br2", "name": "dibromo(methylcyclopentadienyl)titanium", "spins": {"Ti(MeCp)Br2": "doublet", "Ti(MeCp)Br2⁺": "singlet", "Ti(MeCp)Br2⁻": "triplet"}, "in_ωB97M-V_eV": {"adiabatic ionisation energy": 7.71, "adiabatic electron affinity": 1.72}}, {"species": "Br", "name": "bromine atom", "spins": {"Br": "doublet", "Br⁺": "triplet", "Br⁻": "singlet"}, "in_ωB97M-V_eV": {"adiabatic ionisation energy": 11.71, "adiabatic electron affinity": 3.23}}], "thresholds": [{"bond dissociation energy at 0 K": "Ti(MeCp)Br3 → Ti(MeCp)Br2 + Br", "eV": {"ωB97M-V": 2.68, "PBE0-D3(BJ)": 2.96, "r²SCAN-D4": 3.25, "B2GP-PLYP-D3(BJ)": 3.36}, "agreement": "They agree on its sign, and span 0.68 eV (25% of ωB97M-V's).", "of_which_eV": {"zero-point": -0.05, "spin–orbit": -0.15}}, {"dissociative ionisation": "e⁻ + Ti(MeCp)Br3 → Ti(MeCp)Br2⁺ + Br + 2 e⁻", "eV": {"ωB97M-V": 10.39, "PBE0-D3(BJ)": 10.45, "r²SCAN-D4": 10.54, "B2GP-PLYP-D3(BJ)": 10.54}, "agreement": "They agree on its sign, and span 0.15 eV (1% of ωB97M-V's).", "of_which_eV": {"zero-point": -0.05, "spin–orbit": -0.15}, "dissociation_energy_of_Ti(MeCp)Br3⁺_into_these_in_ωB97M-V_eV": 1.49}, {"dissociative ionisation": "e⁻ + Ti(MeCp)Br3 → Ti(MeCp)Br2 + Br⁺ + 2 e⁻", "eV": {"ωB97M-V": 14.39, "PBE0-D3(BJ)": 14.71, "r²SCAN-D4": 15.06, "B2GP-PLYP-D3(BJ)": 15.03}, "agreement": "They agree on its sign, and span 0.67 eV (5% of ωB97M-V's).", "of_which_eV": {"zero-point": -0.05, "spin–orbit": -0.2}, "dissociation_energy_of_Ti(MeCp)Br3⁺_into_these_in_ωB97M-V_eV": 5.5}, {"dissociative attachment": "e⁻ + Ti(MeCp)Br3 → Ti(MeCp)Br2⁻ + Br", "eV": {"ωB97M-V": 0.96, "PBE0-D3(BJ)": 1.38, "r²SCAN-D4": 1.77, "B2GP-PLYP-D3(BJ)": 1.92}, "agreement": "They agree on its sign, and span 0.96 eV (100% of ωB97M-V's).", "of_which_eV": {"zero-point": -0.11, "spin–orbit": -0.14}, "dissociation_energy_of_Ti(MeCp)Br3⁻_into_these_in_ωB97M-V_eV": 3.54}, {"dissociative attachment": "e⁻ + Ti(MeCp)Br3 → Ti(MeCp)Br2 + Br⁻", "eV": {"ωB97M-V": -0.55, "PBE0-D3(BJ)": -0.3, "r²SCAN-D4": -0.08, "B2GP-PLYP-D3(BJ)": 0.13}, "agreement": "They disagree on its sign, and span 0.68 eV (124% of ωB97M-V's).", "of_which_eV": {"zero-point": -0.05, "spin–orbit": 0.01}, "dissociation_energy_of_Ti(MeCp)Br3⁻_into_these_in_ωB97M-V_eV": 2.03}, {"ion pair": "e⁻ + Ti(MeCp)Br3 → Ti(MeCp)Br2⁺ + Br⁻ + e⁻", "eV": {"ωB97M-V": 7.16, "PBE0-D3(BJ)": 7.19, "r²SCAN-D4": 7.21, "B2GP-PLYP-D3(BJ)": 7.31}, "agreement": "They agree on its sign, and span 0.15 eV (2% of ωB97M-V's).", "of_which_eV": {"zero-point": -0.05, "spin–orbit": 0.0}}]}], "notes": ["In ωB97M-V the lowest dissociative ionisation here is e⁻ + Ti(MeCp)Br3 → Ti(MeCp)Br2⁺ + Br + 2 e⁻, at 10.39 eV. It's the lowest in the other methods too.", "In ωB97M-V the lowest dissociative attachment here is e⁻ + Ti(MeCp)Br3 → Ti(MeCp)Br2 + Br⁻, at -0.55 eV. It's the lowest in the other methods too."]}, "structures": [{"species": "Ti(MeCp)Br3", "spin": "singlet", "in_ωB97X-D3(BJ)": {"parts": [{"part": "Ti", "count": 1, "Hirshfeld_charge_e": 0.28}, {"part": "MeCp", "count": 1, "distances_Å": {"Ti–C": [2.313, 2.313, 2.324, 2.324, 2.324]}, "Hirshfeld_charge_e": 0.19}, {"part": "Br", "count": 3, "distances_Å": {"Ti–Br": 2.362}, "Hirshfeld_charge_e": -0.16}], "angles_degrees": {"Br–Ti–Br": [103, 104], "Br–Ti–MeCp": [115]}, "zero_point_energy_eV": 3.193, "atoms_Å": "Ti 0.000 0.000 0.000; C -1.304 1.642 1.003; C -1.619 0.399 1.618; C -2.938 -0.313 1.566; C -0.442 -0.048 2.281; C 0.589 0.891 2.052; C 0.054 1.940 1.258; H -1.984 2.232 0.391; H -2.797 -1.401 1.630; H -3.574 0.004 2.408; H -3.467 -0.086 0.629; H -0.344 -0.986 2.825; H 1.624 0.802 2.378; H 0.609 2.794 0.871; Br -1.381 0.375 -1.880; Br -0.004 -2.355 0.179; Br 2.165 0.498 -0.788"}}, {"species": "Ti(MeCp)Br3⁺", "spin": "doublet", "⟨S²⟩_in_ωB97M-V": 0.77, "starts_relaxed": {"by the learned potential": 24, "by DFT": 3}, "in_ωB97X-D3(BJ)": {"parts": [{"part": "Ti", "count": 1, "Hirshfeld_charge_e": 0.3, "Hirshfeld_spin": 0.04}, {"part": "MeCp", "count": 1, "distances_Å": {"Ti–C": [2.397, 2.401, 2.415, 2.447, 2.449]}, "Hirshfeld_charge_e": 0.7, "Hirshfeld_spin": 0.71}, {"part": "Br", "count": 2, "distances_Å": {"Ti–Br": 2.299}, "Hirshfeld_charge_e": -0.02, "Hirshfeld_spin": 0.02}, {"part": "Br", "count": 1, "distances_Å": {"Ti–Br": 2.299}, "Hirshfeld_charge_e": 0.05, "Hirshfeld_spin": 0.2}], "angles_degrees": {"Br–Ti–Br": [104, 107], "Br–Ti–MeCp": [107, 115]}, "zero_point_energy_eV": 3.129, "atoms_Å": "Ti 0.000 0.000 0.000; C -1.317 1.705 1.061; C -1.632 0.451 1.721; C -2.958 -0.207 1.760; C -0.421 -0.016 2.360; C 0.560 0.953 2.185; C -0.003 2.033 1.362; H -2.021 2.300 0.481; H -2.867 -1.291 1.912; H -3.524 0.205 2.617; H -3.539 0.006 0.852; H -0.329 -0.940 2.929; H 1.571 0.941 2.596; H 0.531 2.936 1.063; Br -1.285 0.445 -1.853; Br -0.016 -2.292 0.169; Br 2.154 0.638 -0.486"}}, {"species": "Ti(MeCp)Br3⁻", "spin": "doublet", "⟨S²⟩_in_ωB97M-V": 0.75, "starts_relaxed": {"by the learned potential": 24, "by DFT": 3}, "in_ωB97X-D3(BJ)": {"parts": [{"part": "Ti", "count": 1, "Hirshfeld_charge_e": 0.22, "Hirshfeld_spin": 0.86}, {"part": "MeCp", "count": 1, "distances_Å": {"Ti–C": [2.316, 2.331, 2.338, 2.381, 2.384]}, "Hirshfeld_charge_e": -0.22, "Hirshfeld_spin": 0.04}, {"part": "Br", "count": 2, "distances_Å": {"Ti–Br": 2.478}, "Hirshfeld_charge_e": -0.33, "Hirshfeld_spin": 0.02}, {"part": "Br", "count": 1, "distances_Å": {"Ti–Br": 2.509}, "Hirshfeld_charge_e": -0.35, "Hirshfeld_spin": 0.04}], "angles_degrees": {"Br–Ti–Br": [98, 102, 106], "Br–Ti–MeCp": [113, 117, 119]}, "zero_point_energy_eV": 3.141, "atoms_Å": "Ti 0.000 0.000 0.000; C 0.657 -2.141 0.590; C 1.623 -1.246 1.132; C 1.870 -0.967 2.587; C 2.296 -0.642 0.033; C 1.739 -1.133 -1.166; C 0.716 -2.059 -0.824; H -0.059 -2.721 1.171; H 2.134 0.091 2.733; H 2.691 -1.593 2.979; H 0.964 -1.169 3.177; H 3.048 0.141 0.113; H 1.981 -0.794 -2.173; H 0.049 -2.559 -1.526; Br -1.112 0.551 -2.145; Br 0.928 2.223 0.701; Br -1.824 -0.142 1.683"}}], "notes_on_the_results": {"doubts": ["ωB97M-V lies 0.42 eV outside the other functionals' range for e⁻ + Ti(MeCp)Br3 → Ti(MeCp)Br2⁻ + Br (and over 0.3 eV for 2 more thresholds), so the main value is unsure. In smaller compounds of transition metals where it did so, CCSD(T) usually lay towards the others.", "The methods disagree on the spin of MeCp⁺: the singlet is lower in ωB97M-V, by up to 0.04 eV. The relaxed MeCp⁺ is taken as the triplet in every method."]}, "run_times": ["ωB97X-D3(BJ) relaxations of a neutral species, with its vibrations, and its single points in four functionals and with spin–orbit coupling, and its ions at that structure, its Hartree–Fock orbitals and its dipole in small fields, in PySCF (17 atoms): 1,634 s on 16 vCPUs (Intel Xeon).", "search over the ions' shapes, conformers and spins, with the learned potential OrbMol-v2, 4 runs (4 to 17 atoms): 19 to 146 s each on 4 vCPUs (AMD EPYC).", "ωB97X-D3(BJ) relaxations of a cation, with its vibrations, and its single points in four functionals and with spin–orbit coupling, in PySCF (17 atoms): 3,211 s on 16 vCPUs (AMD EPYC).", "ωB97X-D3(BJ) relaxations of an anion, with its vibrations, and its single points in four functionals and with spin–orbit coupling, in PySCF (17 atoms): 2,924 s on 16 vCPUs (AMD EPYC).", "ωB97X-D3(BJ) relaxations of a neutral species, with its vibrations, and its single points in four functionals and with spin–orbit coupling, and its ions at that structure, its Hartree–Fock orbitals and its dipole in small fields, in PySCF, 3 runs (1 to 13 atoms): 18 to 1,322 s each on 4 vCPUs (AMD EPYC).", "ωB97X-D3(BJ) relaxations of a cation, with its vibrations, and its single points in four functionals and with spin–orbit coupling, in PySCF, 3 runs (1 to 13 atoms): 17 to 954 s each on 4 vCPUs (AMD EPYC, Intel Xeon).", "ωB97X-D3(BJ) relaxations of an anion, with its vibrations, and its single points in four functionals and with spin–orbit coupling, in PySCF, 3 runs (1 to 13 atoms): 22 to 2,276 s each on 4 vCPUs (AMD EPYC).", "ωB97X-D3(BJ) relaxations of a neutral species, with its vibrations, and its single points in four functionals and with spin–orbit coupling, and its ions at that structure, its Hartree–Fock orbitals and its dipole in small fields, in PySCF (16 atoms): 2,234 s on 8 vCPUs (AMD EPYC).", "ωB97X-D3(BJ) relaxations of a cation, with its vibrations, and its single points in four functionals and with spin–orbit coupling, in PySCF (16 atoms): 2,021 s on 8 vCPUs (AMD EPYC).", "ωB97X-D3(BJ) relaxations of an anion, with its vibrations, and its single points in four functionals and with spin–orbit coupling, in PySCF (16 atoms): 3,304 s on 8 vCPUs (AMD EPYC)."]}